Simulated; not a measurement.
{"formula": "Li4ZnBr6", "space_group": "Cc", "property": "orbital make-up of the electronic states", "method": {"name": "r²SCAN+rVV10, with Löwdin's projections of the states", "program": "our DFT code", "known_error": "In our tests on 61 crystals, our DFT code and VASP agreed within 0.05 eV on a centre and 1 point on a share nine times in ten, but another choice of orbitals often changes a share by 10 to 60% of itself, and typically moves a centre by 0.1 eV, or by 0.3 for an early metal's d and 0.7 for a metal's p."}, "notes": ["Our DFT code projects the states on free atoms' orbitals, made orthogonal by Löwdin's method, and our own script averages over energy, so counts and shares are approximate.", "A shell's centre is the mean energy of the middle 80% of its filled states, over all its element's atoms, and its marks are the means around their 10% and 90% points. Its count includes its share of the bonds, so a formally empty shell has one too.", "In our tests against measurement (in arXiv:1505.05245 and arXiv:2007.11150), r²SCAN put the d states of Zn and Cd 1.6 to 3.2 eV too high.", "Energies are from the valence-band top, and states are counted down to −17 eV. A shell may have gaps between its marks, so its centre is a mean and needn't be a level. Weight in a distant band can pull a mark far out, and the centre too.", "The shares of the highest filled and the lowest empty state are means over any states that are degenerate with them. Those within 0.3 eV can differ, since a flatter band nearby can outweigh that state.", "These states are calculated without spin–orbit coupling, which would split Br 4p.", "The remaining notes are on the crystal's structure and ground state.", "The gap of a halide in r²SCAN+rVV10 is typically 25 to 35% too narrow, by our tests."], "caution": "Some of these results are doubtful; see the notes after them.", "values": {"filled_shells": {"Zn 3d": {"electrons_per_atom": 10.0, "centre_eV": -5.29, "lower_mark_eV": -5.4, "upper_mark_eV": -4.5}, "Br 4p": {"electrons_per_atom": 5.7, "centre_eV": -1.29, "lower_mark_eV": -2.8, "upper_mark_eV": -0.3}}, "shares_within_0.3_eV_of_the_valence_band_top_percent": {"Br 4p": 96, "Zn 3d": 3, "the rest": 1}, "shares_within_0.3_eV_of_the_conduction_band_bottom_percent": {"Br 4p": 15, "the rest": 85}, "shares_of_the_highest_filled_state_percent": {"Br 4p": 97, "Zn 3d": 3, "the rest": 1}, "shares_of_the_lowest_empty_state_percent": {"Br 4p": 12, "the rest": 88}}, "structure": {"cell": {"a": 12.339, "b": 7.409, "c": 12.93, "beta": 107.5}, "sites": [["Li", "4a", 0, 0.0417, 0], ["Li", "4a", 0.1584, 0.2601, 0.3214], ["Li", "4a", 0.3186, 0.3318, 0.6677], ["Li", "4a", 0.3452, 0.1185, 0.965], ["Zn", "4a", 0.0849, 0.2272, 0.7388], ["Br", "4a", 0.1964, 0.0069, 0.1896], ["Br", "4a", 0.1352, 0.2432, 0.9292], ["Br", "4a", 0.137, 0.5045, 0.6724], ["Br", "4a", 0.335, 0.2228, 0.4831], ["Br", "4a", 0.3969, 0.3397, 0.1303], ["Br", "4a", 0.4641, 0.2803, 0.8574]], "relaxed_in": "r²SCAN+rVV10", "starting_structure": "a calculated one from the Alexandria database"}, "ground_state": {"method": "r²SCAN+rVV10", "program": "our DFT code", "energy_above_hull_meV_per_atom": 43, "magnetic_order": "none"}, "notes_on_the_results": {"notes": ["The rest of the states lies in shells that aren't named, such as most elements' outer s, or in no orbital, as between the atoms. At the conduction-band bottom it is so large that the named shells are a poor description. Most metals' empty p shells aren't projected on, so their neighbours' counts and shares take in part of that weight.", "The remaining notes are on the crystal's structure and ground state.", "The crystal's relaxation moved far from the starting structure."]}, "run_times": {"this_property": ["Our DFT code, r²SCAN+rVV10 single point with density of states (22 atoms, 48 k-points, 405-point k-mesh for the density of states): 2.3 min on 16 vCPUs (Intel Xeon)."]}}